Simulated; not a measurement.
{"formula": "K3BiTe3", "space_group": "P2_13", "property": "spin–orbit splittings at the band edges", "method": {"name": "r²SCAN with spin–orbit coupling", "program": "dft", "known_error": "In our tests on 11 semiconductors with no atom heavier than tellurium, r²SCAN's split-off energies were typically 5% under the measured ones (in Carrier and Wei, arXiv:cond-mat/0403409), while its gaps are usually too narrow, and its spin splittings have had only one test against measurement (Sakano et al., arXiv:1205.3005)."}, "notes": ["The bands, and so the gap, were made self-consistent with spin–orbit coupling, with no atom moved.", "The remaining notes are on the crystal's structure and ground state.", "Without spin–orbit coupling, the gap in r²SCAN+rVV10 of a compound of Pb, Bi or Po can be far wider than the real one, as it is in PbTe and Bi₂Te₃.", "With spin–orbit coupling a gap in r²SCAN+rVV10 is usually too narrow, so it needn't be nearer the real one than the gap without."], "caution": "The crystal's structure or ground state is in some doubt; see the notes after the results.", "values": {"r²SCAN_gap_without_the_coupling_eV": 1.77, "r²SCAN_gap_with_the_coupling_eV": 1.34, "valence_top_at": "Γ", "conduction_bottom_at": "X", "valence_spin_splitting_meV": 0, "conduction_spin_splitting_meV": 0, "conduction_spin_splitting_coefficient_α_eV_Å": 0.09}, "structure": {"cell": {"a": 10.274}, "sites": [["K", "4a", 0.0737, 0.0737, 0.0737], ["K", "4a", 0.319, 0.319, 0.319], ["K", "4a", 0.8287, 0.8287, 0.8287], ["Bi", "4a", 0.5385, 0.5385, 0.5385], ["Te", "12b", 0.0014, 0.729, 0.1196]], "relaxed_in": "r²SCAN+rVV10", "starting_structure": "a measured one from the Crystallography Open Database"}, "ground_state": {"method": "r²SCAN+rVV10", "program": "dft", "energy_above_hull_meV_per_atom": 0, "magnetic_order": "none"}, "notes_on_the_results": {"notes": ["Without the coupling, neither edge is a threefold level that lies clear of the other bands, so no split-off energy is given.", "Spins at the valence edge: the band's two branches lie within 1 meV of each other. At Γ the level is fourfold, or nearly, so no one linear coefficient describes it.", "Spins at the conduction edge: the band's two branches lie within 1 meV of each other. Near X they part by 2αk, with a linear coefficient α of 0.09 eV Å along [1 0 0] and next to nothing across it. The spins keep mostly to one axis, along [1 0 0]. Their component along it makes up 100% of their squared length, with each direction of k weighted by its splitting squared. The points that are equivalent to it, or nearly, have other axes, and over them all the share is 33%. Rashba's pattern makes up 0% of the spins' squared length, with the same weights.", "The remaining notes are on the crystal's structure and ground state.", "The ground state's band edges weren't searched for again with spin–orbit coupling, so its gap with that may be too wide."]}, "run_times": {"this_property": ["r²SCAN single point (28 atoms, 3×3×3 k-mesh): 33 s on 4 vCPUs (AMD EPYC).", "r²SCAN single point (28 atoms, 54 k-points): 16 s on 16 vCPUs (AMD EPYC).", "r²SCAN single point with band energies, 4 runs (28 atoms, 3×3×3 k-mesh): from 14 s (bands at 4 k-points) to 34 s (bands at 19 k-points) on 16 vCPUs (AMD EPYC), summing to 1.8 min.", "r²SCAN+SOC single point with band energies (28 atoms, 3×3×3 k-mesh, with a search for the band edges over many further k-points): 3.5 min on 16 vCPUs (AMD EPYC).", "Together these used 92 vCPU-minutes."]}}